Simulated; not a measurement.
{"formula": "C13H14N2O", "space_group": "P-1", "property": "electric field gradients and quadrupole couplings", "method": {"name": "r²SCAN+rVV10", "program": "dft", "known_error": "In our tests on 74 crystals, 83 quadrupole couplings of various elements lay typically 10% from the measured ones, and within 25% four times in five, though small ones can be far off."}, "notes": ["The gradients are for atoms at rest. Vzz is the tensor's principal value of largest size. A coupling is the size of eQVzz/h, for the isotope's tabulated quadrupole moment Q (Stone, IAEA, INDC(NDS)-0833, 2021). A site's number counts its element's sites in the structure's order.", "Our tests had no ²H, and no ¹⁴N in a molecule. Where water or a CH₃, NH₃ or NH₄ group turns, a measured coupling is an average, and can be far smaller."], "caution": "Some of these results are doubtful; see the notes after them.", "structure": {"cell": {"a": 6.982, "b": 7.016, "c": 12.283, "alpha": 94.24, "beta": 103.53, "gamma": 115.16}, "sites": [["C", "2i", 0.0024, 0.0438, 0.1813], ["C", "2i", 0.0032, 0.2749, 0.9119], ["C", "2i", 0.0608, 0.4006, 0.2844], ["C", "2i", 0.1033, 0.4715, 0.6261], ["C", "2i", 0.1075, 0.9461, 0.1286], ["C", "2i", 0.1182, 0.2718, 0.2258], ["C", "2i", 0.1795, 0.921, 0.4422], ["C", "2i", 0.2101, 0.0854, 0.8094], ["C", "2i", 0.213, 0.4007, 0.9027], ["C", "2i", 0.2114, 0.6341, 0.3255], ["C", "2i", 0.2687, 0.4485, 0.5778], ["C", "2i", 0.3166, 0.3046, 0.8514], ["C", "2i", 0.3334, 0.0723, 0.1162], ["H", "2i", 0.0805, 0.6513, 0.0502], ["H", "2i", 0.0582, 0.98, 0.4148], ["H", "2i", 0.1938, 0.3622, 0.4891], ["H", "2i", 0.2224, 0.9308, 0.5346], ["H", "2i", 0.2794, 0.3576, 0.2127], ["H", "2i", 0.2894, 0.0115, 0.7681], ["H", "2i", 0.2943, 0.573, 0.9341], ["H", "2i", 0.3286, 1.0187, 0.4194], ["H", "2i", 0.3405, 0.357, 0.6257], ["H", "2i", 0.3377, 0.1969, 0.067], ["H", "2i", 0.3808, 0.967, 0.0715], ["H", "2i", 0.4012, 0.6071, 0.5825], ["H", "2i", 0.4603, 0.1502, 0.1987], ["H", "2i", 0.4801, 0.3991, 0.8433], ["O", "2i", 0.3945, 0.7474, 0.3164], ["N", "2i", 0.0955, 0.7032, 0.3823], ["N", "2i", 0.1292, 0.6512, 0.6816]], "relaxed_in": "r²SCAN+rVV10", "starting_structure": "a measured one from the Crystallography Open Database"}, "values": {"sites": {"C1": {"Vzz_1e21_V_per_m2": 2.29, "asymmetry": 0.41}, "C2": {"Vzz_1e21_V_per_m2": 2.61, "asymmetry": 0.25}, "C3": {"Vzz_1e21_V_per_m2": -1.89, "asymmetry": 0.44}, "C4": {"Vzz_1e21_V_per_m2": -3.03, "asymmetry": 0.76}, "C5": {"Vzz_1e21_V_per_m2": 3.27, "asymmetry": 0.25}, "C6": {"Vzz_1e21_V_per_m2": 3.42, "asymmetry": 0.17}, "C7": {"Vzz_1e21_V_per_m2": 3.5, "asymmetry": 0.06}, "C8": {"Vzz_1e21_V_per_m2": 3.46, "asymmetry": 0.21}, "C9": {"Vzz_1e21_V_per_m2": 3.25, "asymmetry": 0.16}, "C10": {"Vzz_1e21_V_per_m2": 3.07, "asymmetry": 0.82}, "C11": {"Vzz_1e21_V_per_m2": 1.04, "asymmetry": 0.3}, "C12": {"Vzz_1e21_V_per_m2": 2.85, "asymmetry": 0.13}, "C13": {"Vzz_1e21_V_per_m2": 0.82, "asymmetry": 0.22}, "H1": {"Vzz_1e21_V_per_m2": 2.91, "asymmetry": 0.08, "isotope": "2H", "quadrupole_coupling_size_MHz": 0.201, "highest_NQR_line_MHz": 0.155}, "H2": {"Vzz_1e21_V_per_m2": 2.77, "asymmetry": 0.07, "isotope": "2H", "quadrupole_coupling_size_MHz": 0.191, "highest_NQR_line_MHz": 0.147}, "H3": {"Vzz_1e21_V_per_m2": 2.76, "asymmetry": 0.03, "isotope": "2H", "quadrupole_coupling_size_MHz": 0.191, "highest_NQR_line_MHz": 0.144}, "H4": {"Vzz_1e21_V_per_m2": 2.64, "asymmetry": 0.07, "isotope": "2H", "quadrupole_coupling_size_MHz": 0.183, "highest_NQR_line_MHz": 0.14}, "H5": {"Vzz_1e21_V_per_m2": 2.85, "asymmetry": 0.06, "isotope": "2H", "quadrupole_coupling_size_MHz": 0.197, "highest_NQR_line_MHz": 0.151}, "H6": {"Vzz_1e21_V_per_m2": 2.78, "asymmetry": 0.04, "isotope": "2H", "quadrupole_coupling_size_MHz": 0.192, "highest_NQR_line_MHz": 0.146}, "H7": {"Vzz_1e21_V_per_m2": 2.88, "asymmetry": 0.06, "isotope": "2H", "quadrupole_coupling_size_MHz": 0.199, "highest_NQR_line_MHz": 0.152}, "H8": {"Vzz_1e21_V_per_m2": 2.76, "asymmetry": 0.07, "isotope": "2H", "quadrupole_coupling_size_MHz": 0.19, "highest_NQR_line_MHz": 0.146}, "H9": {"Vzz_1e21_V_per_m2": 2.6, "asymmetry": 0.02, "isotope": "2H", "quadrupole_coupling_size_MHz": 0.18, "highest_NQR_line_MHz": 0.136}, "H10": {"Vzz_1e21_V_per_m2": 2.76, "asymmetry": 0.03, "isotope": "2H", "quadrupole_coupling_size_MHz": 0.191, "highest_NQR_line_MHz": 0.144}, "H11": {"Vzz_1e21_V_per_m2": 2.82, "asymmetry": 0.05, "isotope": "2H", "quadrupole_coupling_size_MHz": 0.195, "highest_NQR_line_MHz": 0.149}, "H12": {"Vzz_1e21_V_per_m2": 2.84, "asymmetry": 0.03, "isotope": "2H", "quadrupole_coupling_size_MHz": 0.196, "highest_NQR_line_MHz": 0.149}, "H13": {"Vzz_1e21_V_per_m2": 2.7, "asymmetry": 0.02, "isotope": "2H", "quadrupole_coupling_size_MHz": 0.186, "highest_NQR_line_MHz": 0.141}, "H14": {"Vzz_1e21_V_per_m2": 2.92, "asymmetry": 0.05, "isotope": "2H", "quadrupole_coupling_size_MHz": 0.202, "highest_NQR_line_MHz": 0.154}, "O": {"Vzz_1e21_V_per_m2": -13.9, "asymmetry": 0.23, "isotope": "17O", "quadrupole_coupling_size_MHz": 8.62, "highest_NQR_line_MHz": 2.56}, "N1": {"Vzz_1e21_V_per_m2": -6.87, "asymmetry": 0.22, "Vzz_axis": "at 89° to its shortest bond (to C)", "isotope": "14N", "quadrupole_coupling_size_MHz": 3.39, "highest_NQR_line_MHz": 2.73}, "N2": {"Vzz_1e21_V_per_m2": -6.82, "asymmetry": 0.39, "Vzz_axis": "at 51° to its shortest bond (to C)", "isotope": "14N", "quadrupole_coupling_size_MHz": 3.37, "highest_NQR_line_MHz": 2.85}}}, "ground_state": {"method": "r²SCAN+rVV10", "program": "dft", "energy_above_hull_meV_per_atom": 156, "magnetic_order": "none"}, "notes_on_the_results": {"notes": ["By Löwdin's projections, N1's p orbital along the axis of Vzz holds 1.54 electrons, and the two across it 1.19 each on average; N2's p orbital along the axis of Vzz holds 1.56 electrons, and the two across it 1.20 each on average. These counts move charge from anions to cations, so they compare only between sites with like neighbours, and to about 0.03 electron. In our tests such counts followed large changes of a gradient, but not always those of about 10%.", "Where the asymmetry is near 1, Vzz's sign and axis say little.", "The remaining notes are on the crystal's structure and ground state.", "Its volume ends 9% smaller than in the measured structure from which it began. The calculation leaves out thermal and zero-point expansion.", "In our tests on crystals of molecules, so narrow a gap in r²SCAN+rVV10 was typically 25 to 40% narrower than HSE06's, which may itself be too narrow."]}, "run_times": {"this_property": ["r²SCAN+rVV10 single point with electric field gradients (60 atoms, 90 k-points): 22 s on 16 vCPUs (AMD EPYC).", "r²SCAN+rVV10 single point (60 atoms, 90 k-points): 33 s on 16 vCPUs (AMD EPYC).", "Together these used 15 vCPU-minutes."]}}